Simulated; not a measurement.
{"formula": "PdSO3", "space_group": "P2_1/m", "property": "relaxed structure and formation energy", "method": {"name": "r²SCAN+rVV10", "program": "dft", "known_error": "On layered crystals in our tests, it missed measured formation enthalpies by 0.08 eV per atom and volumes by 1.9% on average. Its competing phases and elements may have used any of our builds. Put on one zero, their energies agreed within 0.13 meV per atom in nine of ten, but about one magnetic run in fifty ended in another state."}, "notes": ["A learned potential took the relaxation's first steps, and DFT finished it. No distortion of lower symmetry was looked for, except any that an order of spins or orbitals brings, so the crystal may be unstable against one.", "The hull is built from a list of measured and predicted phases of these elements, in the same method. Most of those were relaxed by a learned potential and then loosely by DFT, which in a few left the potential's cell as it was.", "In our tests the cohesive energies of 22 transition metals missed by 0.4 eV per atom on average, and a compound carries its elements' errors in proportion.", "A label such as O1 counts that element's sites, in the structure's order.", "In our tests on compounds of Rh, Ir, Pd, Pt or Au with oxygen or a halogen, the gap in r²SCAN+rVV10 was typically 30 to 50% narrower than HSE06's, which may itself be too wide."], "values": {"formation_energy_eV_per_atom": -0.904, "energy_above_hull_meV_per_atom": 132, "cohesive_energy_eV_per_atom": 4.12, "band_gap_eV": 1.72, "gap_is_direct": false, "least_direct_gap_eV": 1.93, "density_g_per_cm3": 4.48, "volume_Å3_per_atom": 13.81, "magnetic_order": "none", "dimensions_of_bonding": 2, "is_polar": false, "nearest_neighbours_Å": {"S–O": 1.51, "Pd–O": 2.02}, "neighbours": {"Pd": "4 O at 2.02 Å [PdO₄ square]", "S": "3 O (2 at 1.51 and 1 at 1.65 Å)", "O1": "1 S at 1.65 Å and 2 Pd at 2.02 Å", "O2": "1 S at 1.51 Å and 1 Pd at 2.02 Å (S–O–Pd 128°)"}, "shortest_distances_of_other_pairs_Å": {"Pd–Pd": 3.38}, "lowest_mixture_of_other_formulas": [{"formula": "PdSO4", "space_group": "P4_2/m", "share_of_atoms": 0.9, "formation_energy_eV_per_atom": -1.098, "structure_is_from": "OQMD"}, {"formula": "PdS", "space_group": "P4_2/m", "share_of_atoms": 0.1, "formation_energy_eV_per_atom": -0.469, "structure_is_from": "the Materials Project"}], "energy_above_that_mixture_meV_per_atom": 132}, "structure": {"cell": {"a": 4.043, "b": 6.755, "c": 5.089, "beta": 96.42}, "sites": [["Pd", "2a", 0, 0, 0], ["S", "2e", 0.4714, 0.25, 0.6642], ["O", "2e", 0.7253, 0.25, 0.9421], ["O", "4f", 0.27, 0.066, 0.7004]], "relaxed_in": "r²SCAN+rVV10", "before_relaxation": {"source": "a calculated one from the Alexandria database", "space_group": "P2_1/m", "cell": {"a": 4.107, "b": 6.66, "c": 6.039, "beta": 91.77}, "sites": [["Pd", "2a", 0, 0, 0], ["S", "2e", 0.4928, 0.25, 0.7052], ["O", "2e", 0.7208, 0.25, 0.9411], ["O", "4f", 0.2917, 0.0613, 0.7361]]}}, "notes_on_the_results": {"notes": ["Through its 4 O, Pd shares corners with 2 Pd (Pd–O–Pd 113°) and 4 S. Through its 3 O, S shares corners with 4 Pd.", "The strongest bonds, judged by their lengths, form layers, and the shortest contact between those is O–O at 2.95 Å.", "The formation energy is relative to fcc Pd (ferromagnetic in r²SCAN+rVV10, unlike the real metal; the moments lower that metal by about 10 meV per Pd atom), orthorhombic S₈ and O₂ molecules.", "Another structure of this formula, one from Alexandria in space group P2_1/m too but with its atoms arranged differently, lies 79 meV per atom below the crystal. That structure has a formation energy of −0.982 eV per atom and 13.9 Å³ per atom, and is listed with 10 atoms in its primitive cell. On its own mesh of k-points, that structure's gap is 1.1 eV in r²SCAN+rVV10.", "No moments survive from a start with parallel spins.", "The band gap is indirect, from the zone-boundary point k = (0.5, 0, 0) to Γ. The least direct gap lies at Γ. Here k is in the reciprocal axes of the conventional cell."]}, "run_times": {"relaxation_and_ground_state": ["The learned potential PET-MAD, first guess at the structure, which DFT may not use (10 atoms): 12 s on 4 vCPUs (AMD EPYC).", "r²SCAN+rVV10 single point (10 atoms, 60 k-points, spin-polarised): 13 s on 4 vCPUs (AMD EPYC).", "r²SCAN+rVV10 relaxation, 3 runs (10 atoms): from 6 s (72 k-points, 2 steps) to 13 s (60 k-points, 14 steps) on 16 vCPUs (AMD EPYC), summing to 29 s.", "r²SCAN+rVV10 single point with band energies (10 atoms, 72 k-points, bands at 149 k-points): 7 s on 16 vCPUs (AMD EPYC).", "r²SCAN+rVV10 single point with band energies, 2 runs (10 atoms, 72 k-points): 7 s (bands at 9 k-points) and 9 s (bands at 29 k-points) on 4 vCPUs (AMD EPYC).", "Together these used 12 vCPU-minutes."]}}